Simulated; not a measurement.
{"formula": "Cs5In(P2Se6)2", "space_group": "P4_2/m", "property": "electric field gradients and quadrupole couplings", "method": {"name": "r²SCAN+rVV10", "program": "dft", "known_error": "In our tests on 74 crystals, 83 quadrupole couplings of various elements lay typically 10% from the measured ones, and within 25% four times in five, though small ones can be far off."}, "notes": ["The gradients are for atoms at rest. Vzz is the tensor's principal value of largest size. A coupling is the size of eQVzz/h, for the isotope's tabulated quadrupole moment Q (Stone, IAEA, INDC(NDS)-0833, 2021). A site's number counts its element's sites in the structure's order.", "Spin–orbit coupling is left out, which can move the gradients at and beside In. In our tests it moved some heavy elements' by next to nothing, and Bi's in Bi₂Se₃ by over half.", "The remaining notes are on the crystal's structure and ground state.", "The gap in r²SCAN+rVV10 is typically 20 to 30% too narrow, by our tests."], "caution": "Some of these results are doubtful; see the notes after them.", "values": {"sites": {"Cs1": {"Vzz_1e21_V_per_m2": -6.72, "asymmetry": 0.87, "isotope": "133Cs", "quadrupole_coupling_size_MHz": 0.557, "highest_NQR_line_MHz": 0.11}, "Cs2": {"Vzz_1e21_V_per_m2": 6.51, "asymmetry": 0.23, "isotope": "133Cs", "quadrupole_coupling_size_MHz": 0.54, "highest_NQR_line_MHz": 0.115}, "Cs3": {"Vzz_1e21_V_per_m2": 4.93, "asymmetry": 0.75, "isotope": "133Cs", "quadrupole_coupling_size_MHz": 0.409, "highest_NQR_line_MHz": 0.082}, "In": {"Vzz_1e21_V_per_m2": -7.64, "asymmetry": 0.24, "Vzz_axis": "at right angles to c (towards a neighbouring Se)", "isotope": "115In", "quadrupole_coupling_size_MHz": 143, "highest_NQR_line_MHz": 23.7}, "P1": {"Vzz_1e21_V_per_m2": 2.04, "asymmetry": 0.5}, "P2": {"Vzz_1e21_V_per_m2": -2.48, "asymmetry": 0.44}, "Se1": {"Vzz_1e21_V_per_m2": -39.0, "asymmetry": 0.98}, "Se2": {"Vzz_1e21_V_per_m2": 49.5, "asymmetry": 0.09}, "Se3": {"Vzz_1e21_V_per_m2": 48.8, "asymmetry": 0.19}, "Se4": {"Vzz_1e21_V_per_m2": 40.6, "asymmetry": 0.57}}}, "structure": {"cell": {"a": 13.802, "c": 7.564}, "sites": [["Cs", "2a", 0, 0, 0], ["Cs", "4j", 0.326, 0.0304, 0], ["Cs", "4j", 0.3267, 0.6588, 0], ["In", "2c", 0, 0.5, 0], ["P", "4j", 0.1171, 0.2558, 0], ["P", "4j", 0.2081, 0.3941, 0], ["Se", "4j", 0.0347, 0.6902, 0], ["Se", "4j", 0.3578, 0.3573, 0], ["Se", "8k", 0.1529, 0.1795, 0.2413], ["Se", "8k", 0.1569, 0.4751, 0.2353]], "relaxed_in": "r²SCAN+rVV10", "starting_structure": "a calculated one from the Open Quantum Materials Database"}, "ground_state": {"method": "r²SCAN+rVV10", "program": "dft", "energy_above_hull_meV_per_atom": 0, "magnetic_order": "none"}, "notes_on_the_results": {"notes": ["By Löwdin's projections, In's p orbital along the axis of Vzz holds 0.57 electrons, and the two across it 0.53 each on average. These counts move charge from anions to cations, so they compare only between sites with like neighbours, and to about 0.03 electron. In our tests an imbalance of under 0.2 electron followed the gradient poorly.", "Where the asymmetry is near 1, Vzz's sign and axis say little."]}, "run_times": {"this_property": ["r²SCAN+rVV10 single point with electric field gradients (44 atoms, 45 k-points): 33 s on 16 vCPUs (AMD EPYC).", "r²SCAN+rVV10 single point (44 atoms, 45 k-points): 52 s on 16 vCPUs (AMD EPYC).", "Together these used 23 vCPU-minutes."]}}